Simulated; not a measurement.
{"formula": "Ti6Pd5Au", "space_group": "Cmmm", "property": "electric field gradients and quadrupole couplings", "method": {"name": "r²SCAN", "program": "our DFT code", "known_error": "These runs use our DFT code's usual PAW data, as the ground state did."}, "notes": ["The gradients are for atoms at rest. Vzz is the tensor's principal value of largest size. A coupling is the size of eQVzz/h, for the isotope's tabulated quadrupole moment Q (Stone, IAEA, INDC(NDS)-0833, 2021). A site's number counts its element's sites in the structure's order.", "Spin–orbit coupling is left out, which can move the gradients at and beside Au. In our tests it moved some heavy elements' by next to nothing, and Bi's in Bi₂Se₃ by over half.", "The gradients are those of the magnetic state, whose order, uneven filling of the orbitals or slight distortion can give a site a gradient or an asymmetry that the structure's symmetry forbids. Where it makes a site's atoms differ, the largest is given. An NQR line leaves out the hyperfine field of that order, which would split it.", "The remaining notes are on the crystal's structure and ground state.", "r²SCAN can give a metal moments that are too large, or that the real one lacks, and can choose the wrong order."], "structure": {"cell": {"a": 4.003, "b": 12.021, "c": 7.803}, "sites": [["Ti", "4k", 0, 0, 0.2449], ["Ti", "8n", 0, 0.3324, 0.2479], ["Pd", "2b", 0.5, 0, 0], ["Pd", "4i", 0, 0.1667, 0], ["Pd", "4j", 0, 0.1678, 0.5], ["Au", "2c", 0.5, 0, 0.5]], "relaxed_in": "r²SCAN", "starting_structure": "a calculated one from the Alexandria database"}, "values": {"sites": {"Ti1": {"Vzz_1e21_V_per_m2": 0.69, "asymmetry": 0.33, "isotope": "49Ti", "quadrupole_coupling_size_MHz": 4.1, "highest_NQR_line_MHz": 0.87}, "Ti2": {"Vzz_1e21_V_per_m2": 0.59, "asymmetry": 0.19, "isotope": "49Ti", "quadrupole_coupling_size_MHz": 3.55, "highest_NQR_line_MHz": 0.757}, "Pd1": {"Vzz_1e21_V_per_m2": 0.37, "asymmetry": 0.17, "isotope": "105Pd", "quadrupole_coupling_size_MHz": 5.92, "highest_NQR_line_MHz": 1.77}, "Pd2": {"Vzz_1e21_V_per_m2": -0.53, "asymmetry": 0.26, "isotope": "105Pd", "quadrupole_coupling_size_MHz": 8.38, "highest_NQR_line_MHz": 2.48}, "Pd3": {"Vzz_1e21_V_per_m2": -1.66, "asymmetry": 0.23, "isotope": "105Pd", "quadrupole_coupling_size_MHz": 26.5, "highest_NQR_line_MHz": 7.85}, "Au": {"Vzz_1e21_V_per_m2": -12.8, "asymmetry": 0.02, "Vzz_axis": "along c", "isotope": "197Au", "quadrupole_coupling_size_MHz": 169, "highest_NQR_line_MHz": 84.4}}}, "ground_state": {"method": "r²SCAN", "program": "our DFT code", "energy_above_hull_meV_per_atom": 22, "magnetic_order": "antiferromagnetic"}, "notes_on_the_results": {"notes": ["By Löwdin's projections in our DFT code, Au's d orbitals hold 9.53 electrons, and dxy + dx²−y² − (dxz + dyz)/2 − dz² is +0.03, with z along the axis of Vzz. These counts move charge from anions to cations, so they compare only between sites with like neighbours, and to about 0.03 electron. A positive imbalance makes Vzz more positive, but uneven p orbitals, which aren't counted, often outweigh it.", "The gradient at Pd1, Pd2 and Pd3 is what is left of large parts that cancel. In our repeats of gradients over 0.3 × 10²¹ V/m² that passed our other checks, our DFT code's and VASP's sizes differed by over a quarter at 3 of 36 sites of Pd.", "The gradient at Au is less sure than the known error says. Those of linear gold(I) were 11 to 38% too small, and those of square-planar gold(III) up to 1.9 mm/s off, most of all where the measured one is near zero.", "At Ti1, Ti2, Pd1, Pd2 and Pd3, a coarser mesh of k-points may change the gradient by up to a quarter, or by 0.04 × 10²¹ V/m² where it is small."]}, "run_times": {"this_property": ["Our DFT code, r²SCAN single point with electric field gradients (12 atoms, 1,120 k-points, spin-polarised): 93 s on 16 vCPUs (Intel Xeon).", "Our DFT code, r²SCAN single point with electric field gradients on a coarser k-mesh as a check (12 atoms, 480 k-points, spin-polarised): 2.4 min on 4 vCPUs (Intel Xeon).", "Our DFT code, r²SCAN single point (12 atoms, 480 k-points, spin-polarised): 83 s on 16 vCPUs (AMD EPYC).", "Together these used 56 vCPU-minutes."]}}